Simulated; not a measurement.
{"formula": "LiTl2MnF6", "space_group": "I4/mmm", "property": "magnetic ordering temperature, exchange couplings and magnons", "method": {"name": "r²SCAN+U (U = 1.7 eV on Mn) fit to collinear orders' energies, with a classical Monte Carlo", "program": "The DFT code and UppASD 6.0.2", "known_error": "On oxides and fluorides with a U it was mostly too low, and came within a quarter of the measured ordering temperature for 7 of 9 in our first test but only 1 of 11 in a second, where it gave 0.1 to 2 times the measured one, and it was far too high for a ferromagnetic iodide."}, "notes": ["These values belong to the calculated collinear order, which may well not be the real one, and another order would have others.", "The couplings are from the energies of collinear orders, with the relaxed crystal held. 14 runs were made, in cells of up to 40 atoms. The k-meshes have 16 to 36 points.", "The Curie–Weiss temperature is much rougher than an ordering temperature, and can have the wrong sign where couplings compete.", "A coupling's neighbours are the number of such pairs that an atom of its first site has, on average.", "With the same couplings, quantum spins S would have mean-field and Curie–Weiss temperatures (S + 1)/S times as large as these classical ones.", "With a U the couplings and magnons may still be too strong. Classical spins order too low, which can hide that in the temperature.", "The values leave out spin–orbit coupling.", "The remaining notes are on the crystal's structure and ground state.", "In our tests on five chlorides and bromides, the gap in r²SCAN with a U was up to 1.5 eV too narrow. We have tested no fluoride, whose gap may be several eV too narrow.", "r²SCAN+U can choose the wrong magnetic order, or give one to a crystal that really has none."], "caution": "Some of these results are doubtful; see the notes after them.", "values": {"curie_temperature_K": 1.6, "mean_field_temperature_K": 2.4, "curie_weiss_temperature_K": 2.4, "model_keeps_the_order": true, "magnon_bandwidth_meV": 0.91, "spin_wave_stiffness_meV_Å2": 1.3, "exchange_stiffness_pJ_per_m": 0.01, "mean_spins_with_what_they_induce_μB": {"Mn": 4.0}, "chief_couplings": [{"pair": "Mn–Mn", "distance_Å": 5.85, "neighbours": 8, "J_meV": 0.11}, {"pair": "Mn–Mn", "distance_Å": 5.85, "neighbours": 4, "J_meV": -0.07}]}, "structure": {"cell": {"a": 5.847, "c": 8.262}, "sites": [["Li", "2a", 0, 0, 0], ["Tl", "4d", 0, 0.5, 0.25], ["Mn", "2b", 0, 0, 0.5], ["F", "4e", 0, 0, 0.2396], ["F", "8h", 0.2734, 0.2734, 0]], "relaxed_in": "r²SCAN+U (U = 1.7 eV on Mn)", "starting_structure": "a calculated one from the Open Quantum Materials Database"}, "ground_state": {"method": "r²SCAN+U", "program": "dft", "energy_above_hull_meV_per_atom": 10, "magnetic_order": "ferromagnetic", "kind_of_order_is_decided_in_this_method": false}, "notes_on_the_results": {"notes": ["They are fitted to E = −Σ J e·e over pairs of unit vectors, so a positive J favours parallel spins. There are 4 couplings, out to 8.3 Å, which take in those of longer bonds. Of the couplings, 2 are too small to tell from none, and taken as none. The fit misses the energies by 0.00 meV per spin, where those energies span 0.91 meV per spin.", "All of one atom's couplings add up to: Mn +0.62 meV.", "In the model this order is stable against every small turn, so no spiral, canting or other order lies lower.", "Couplings that oppose this order cancel 32% of those that favour it. The Monte Carlo's figure is sensitive to errors in that share.", "The magnons are from linear spin-wave theory without anisotropy. Their stiffness is the geometric mean of three principal values that run from 0.71 to 3.9 meV Å².", "The remaining notes are on the crystal's structure and ground state.", "The magnetic order is undecided, since the lowest states are too close to rank with confidence.", "The gap depends on the order: in r²SCAN+U and on the same k-points, another state, with opposed spins and no net moment, has a gap that is 0.20 eV wider."]}, "run_times": {"this_property": ["r²SCAN+U single point, 10 runs (spin-polarised): from 11 s (20 atoms, 36 k-points) to 37 s (40 atoms, 16 k-points) on 4 vCPUs (Intel Xeon), summing to 3.5 min.", "r²SCAN+U single point, 4 runs (40 atoms, 16 k-points, spin-polarised): 13 to 23 s each on 16 vCPUs (Intel Xeon), summing to 72 s.", "UppASD, classical Heisenberg Monte Carlo temperature scan with the model's ground state and spin waves (1 spin and 6 couplings per cell, supercells of some thousands of spins): 22 s on 16 vCPUs (AMD EPYC).", "Together these used 39 vCPU-minutes."]}}